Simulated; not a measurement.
{"formula": "MgHgS2", "space_group": "I-42d", "property": "effective masses", "method": {"name": "r²SCAN without spin–orbit coupling or phonons, as the bare bands' conductivity masses, averaged over each edge's carriers at 300 K", "program": "The DFT code and BoltzTraP2 26.3.1", "known_error": "In our tests against HSE06 with spin–orbit coupling, r²SCAN's mean masses were 8% off for the electrons of 12 semiconductors and 13% off for the holes of nine, which were mostly too light."}, "notes": ["A carrier's mass is the harmonic mean over directions.", "The distance to the next band is the least at one k-point, among the states within 0.1 eV of the edge.", "The remaining notes are on the crystal's structure and ground state.", "The gap in r²SCAN is typically 20 to 30% too narrow, by our tests."], "values": {"electron_mass_mₑ": 0.23, "electron_masses_by_direction_mₑ": {"in the ab plane": 0.22, "along c": 0.24}, "electron_density_of_states_mass_mₑ": 0.22, "effective_density_of_conduction_states_at_300_K_per_cm3": 2.5e+18, "conduction_bottom_at": "Γ", "distance_to_the_next_conduction_band_eV": 1.86, "hole_mass_mₑ": 1.3, "hole_masses_by_direction_mₑ": {"in the ab plane": 1.3, "along c": 1.1}, "hole_density_of_states_mass_mₑ": 1.6, "effective_density_of_valence_states_at_300_K_per_cm3": 5.3e+19, "valence_top_at": "Γ", "distance_to_the_next_valence_band_eV": 0.0}, "structure": {"cell": {"a": 5.772, "c": 11.639}, "sites": [["Mg", "4a", 0, 0, 0], ["Hg", "4b", 0, 0, 0.5], ["S", "8d", 0.2316, 0.25, 0.125]], "relaxed_in": "r²SCAN", "starting_structure": "a calculated one from the Alexandria database"}, "ground_state": {"method": "r²SCAN", "program": "dft", "energy_above_hull_meV_per_atom": 36, "magnetic_order": "none"}, "run_times": {"this_property": ["r²SCAN single point with band energies, 2 runs (8 atoms, 75 k-points): 10 s (bands at 30 k-points) and 13 s (bands at 101 k-points) on 4 vCPUs (AMD EPYC).", "r²SCAN single point with band energies, 4 runs (8 atoms, 75 k-points): from 11 s (bands at 254 k-points) to 17 s (bands at 150 k-points) on 16 vCPUs, summing to 52 s.", "BoltzTraP2, band interpolation and Boltzmann transport (8 atoms, 4 bands, 511 irreducible k-points): 14 s on 4 vCPUs (AMD EPYC).", "Together these used 16 vCPU-minutes."]}}